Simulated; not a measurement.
{"subject": "A step of wet etching: the Si–C bond of Si(OH)₂F–CH₃, attacked in water by water, helped by ethylenediamine, with 3 further water molecules", "context": "The cluster is a free molecule that stands for one site of a low-k organosilicate, with no lattice to hold it. The etchant is met in amine etchants and strippers. Clusters and etchants are crossed systematically, so this needn't be a workable etch, and one step's rate isn't a film's etch rate.", "cluster_smiles": "O[Si:1](O)(F)[CH3:2]", "etchant_smiles": "[OH2:3].NCCN", "numbered_atoms": "1 is the centre, 2 leaves it, and 3 or an atom like it attacks. Protons on N, O, S and halogens are free to move, so the names are of the starting forms.", "total_charge": 0, "method": {"search": "A learned potential (OrbMol-v2), with a correction for the solvent that we fitted to DFT, searched at random for the complexes, intermediates and saddles, with protons passing directly or by way of the other molecules. It kept only paths on which the named etchant breaks the named bond, though a water may bind the centre too, and which leave the cluster's other bonds whole. So an attack by another of the molecules, on another bond or on a capping group may be faster. Most of that search ran on a quicker network that we taught to copy the potential, which then refined the lowest. All structures are closed shells, so no path by way of radicals, or of the solid's own electrons and holes, was searched.", "structures_and_vibrations": "B3LYP-D4 in PySCF, in a C-PCM continuum of water with SMD's radii (but at least 2 Å for metals), then converged the lowest candidates, followed each saddle downhill to both its ends by relaxations in short steps, and gave the vibrations, by differences of its forces. Its basis is def2-SVP on H to F, and def2-TZVP on heavier atoms without the main groups' f functions, with diffuse functions on N, chalcogens and halogens. Every structure, vibration and energy here is from DFT or beyond. ", "energies": "Final energies are single points by PySCF, in the def2-TZVPD basis with density fitting, in SMD's continuum of water at 25 °C, with SMD18's radii for Br and I and at least 2 Å for each metal. Elements past Kr have def2's scalar-relativistic core potentials, and there is no other relativity, no spin–orbit coupling and no counterpoise correction. The second continuum is C-PCM, with 1.2 times the van der Waals radii (1.32 Å for H, and at least 2.4 Å for metals) and no surface tensions. The values in a vacuum are on the same structures. There most ions with two or more negative charges don't bind their last electrons, which only the basis holds in. CCSD(T) is a composite estimate of its basis limit in a vacuum, with ωB97M-V's solvation energy added: Hartree–Fock in quadruple zeta, MP2's correlation extrapolated from triple and quadruple zeta (both by PySCF), and Psi4's DLPNO-CCSD(T) less its local MP2 in triple zeta, with its normal cut-offs, but for a tight one on pairs and looser ones on triples. The bases are jun-cc-pV(n+d)Z for H, B to F and Al to Cl, cc-pwCVnZ for the d block, and aug-cc-pwCVnZ less its highest diffuse shell for the heavier p block, with core potentials from Cu on. The d block's outer cores and the heavier p block's d shells are correlated, and other cores are frozen. On 14 small reactions of ours, the local approximation was 0.014 eV (0.6% of their mean size) from canonical CCSD(T) on average, and at most 0.04 eV (3%), and bound every complex a little too weakly.", "charges_and_bond_orders": "Charges, Wiberg's bond orders (both in intrinsic atomic orbitals) and frontier levels are ωB97M-V's in SMD. Atoms are numbered by their lines in that point's own structure, and angles are in degrees.", "free_energies": "A free energy adds to each method's energy the zero-point and thermal terms of a rigid rotor and harmonic oscillator, with Grimme's free-rotor entropy for soft modes, at 1 mol/L. Each state is the lowest arrangement that was found for it, with no symmetry number or entropy of conformers, so values are for one bond. Changes of conformer and of hydrogen bonds, the moves of protons away from an intermediate's centre or within the reactants' and products' complexes, and a metal's uptake of water are all taken to be fast.", "barriers_and_rates": "The barrier is the largest rise in free energy along the path, from the separate reactants, their complex, or any intermediate that is reached before that rise's top. B3LYP-D4, with estimated thermal terms, judges which minima off the path are so reached. But where such a minimum seemed deep enough to raise the barrier, and its way in lay within about 30 kJ/mol of that top, ωB97M-V at 25 °C settles it for all methods. Every method's barrier is along the path that is lowest by ωB97M-V, which needn't be its own lowest. Rates are Eyring's, with no tunnelling or recrossing. The continuum is that of pure water at 25 °C at every temperature, which is a rough stand-in for a hot or concentrated bath, and its own entropy is counted in the energy. Bringing molecules together costs a gas's entropy here, so a barrier from the separate reactants probably grows too fast with temperature, by roughly 15 kJ/mol in 100 K, and these rates give no reliable activation energy."}, "known_errors": "These calculations missed their check against measurements, in every method. On 31 measured rates of molecules in water, ωB97M-V's barriers are 13 kJ/mol (17%) off on average, which is over a hundredfold in rate. It orders 49 of 53 clearly different pairs of molecules' rates rightly, but its differences are about as far off as the measured ones are large. Against 19 etch rates of Si, Ge and their compounds, each taken as one site's barrier, it's 27 kJ/mol (30%) off, and orders only 16 of 21 clear pairs rightly, so it doesn't predict selectivities. Its 22 activation energies are 30 kJ/mol (51%) too low on average. No molecule tested an oxidation, fluoride's attack on Si, or any bond of Si or Ge but Si–O, and nothing tested HfO₂, ZrO₂, a low-k film or any III–V compound but AlN. Water's own path also runs in such a bath, so a barrier above water's doesn't mean that this etchant slows the step. In our own tests, three new searches in place of the one, with an earlier and less thorough way of following them up, moved 102 barriers by 4 kJ/mol (6%) on average, 13 of them by over 10, and by at most 26. Converging and vibrating the structures again in a triple-zeta basis on every atom moved 21 smaller cases' barriers by 1.2 kJ/mol (1.4%) on average, and by at most 4. The forces leave out the grid's response. Adding it, on a finer grid, moved 34 structures' free energies by 0.3 kJ/mol on average (0.4% of a typical barrier), and by at most 3.", "separate_reactants": {"about": "The zero of every level is the cluster alone at 1 mol/L, and the etchant together with its waters at 1 mol/L, each in the continuum.", "cluster": {"centre": "Si2", "centre's_charge": 1.91, "centre's_neighbours": [{"atoms": "Si2–C1", "group": "CH₃, which leaves", "length_ang": 1.829, "bond_order": 0.83, "charge": -0.95}, {"atoms": "Si2–O3", "group": "OH", "length_ang": 1.637, "bond_order": 0.77, "charge": -0.91, "hydrogen_bonds_accepted": 0, "angle_from_the_leaving_atom": 110}, {"atoms": "Si2–O4", "group": "OH", "length_ang": 1.637, "bond_order": 0.77, "charge": -0.91, "hydrogen_bonds_accepted": 0, "angle_from_the_leaving_atom": 110}, {"atoms": "Si2–F5", "group": "F", "length_ang": 1.627, "bond_order": 0.61, "charge": -0.6, "hydrogen_bonds_accepted": 0, "angle_from_the_leaving_atom": 110}], "highest_filled_eV": -11.756, "lowest_empty_eV": 0.713}, "etchant_with_its_waters": {"molecules": "C₂H₈N₂ + 4 H₂O", "highest_filled_eV": -9.673}}, "mechanism": "associative: the centre takes a new group, and the bond breaks afterwards", "lowest_path_found": [{"point": "the reactants' complex", "molecules": "SiCH₄O₂F⁻ + C₂H₉N₂⁺ + 4 H₂O", "free_energy_at_25_C_kJ_per_mol": {"ωB97M-V": 2.6, "PBE0-D3(BJ)": -6.5, "r²SCAN-D4": -7.1, "LC-ωPBE-D3(BJ)": -1.9, "ωB97M-V in C-PCM": 6.0}, "energy_without_thermal_terms_by_ωB97M-V_kJ_per_mol": -60.2, "centre": "Si2", "centre's_charge": 1.83, "centre's_neighbours": [{"atoms": "Si2–C5", "group": "CH₃, which leaves", "length_ang": 1.849, "bond_order": 0.79, "charge": -0.95}, {"atoms": "Si2–O1", "group": "O", "length_ang": 1.594, "bond_order": 0.93, "charge": -1.05, "hydrogen_bonds_accepted": 3, "angle_from_the_leaving_atom": 116}, {"atoms": "Si2–O3", "group": "OH", "length_ang": 1.653, "bond_order": 0.73, "charge": -0.94, "hydrogen_bonds_accepted": 1, "angle_from_the_leaving_atom": 109}, {"atoms": "Si2–F4", "group": "F", "length_ang": 1.647, "bond_order": 0.58, "charge": -0.61, "hydrogen_bonds_accepted": 0, "angle_from_the_leaving_atom": 106}]}, {"point": "saddle 1", "what": "Between the two ends of its descents, Si2–O6 forms, H14 moves from N7 to O1 and H19 moves from O6 to N10.", "unstable_mode_per_cm": "146i", "that_mode_mostly_changes": ["Si2–O6"], "free_energy_at_25_C_kJ_per_mol": {"ωB97M-V": 48.0, "PBE0-D3(BJ)": 48.1, "r²SCAN-D4": 43.4, "LC-ωPBE-D3(BJ)": 51.4, "ωB97M-V in C-PCM": 42.9}, "energy_without_thermal_terms_by_ωB97M-V_kJ_per_mol": -15.0, "centre": "Si2", "centre's_charge": 1.84, "centre's_neighbours": [{"atoms": "Si2–C5", "group": "CH₃, which leaves", "length_ang": 1.857, "bond_order": 0.8, "charge": -0.93}, {"atoms": "Si2–O1", "group": "OH", "length_ang": 1.634, "bond_order": 0.78, "charge": -0.91, "hydrogen_bonds_accepted": 1, "angle_from_the_leaving_atom": 120}, {"atoms": "Si2–O3", "group": "OH", "length_ang": 1.674, "bond_order": 0.7, "charge": -0.89, "hydrogen_bonds_accepted": 1, "angle_from_the_leaving_atom": 119}, {"atoms": "Si2–F4", "group": "F", "length_ang": 1.677, "bond_order": 0.54, "charge": -0.63, "hydrogen_bonds_accepted": 0, "angle_from_the_leaving_atom": 100}, {"atoms": "Si2–O6", "group": "OH₂", "length_ang": 2.292, "bond_order": 0.21, "charge": -0.77, "hydrogen_bonds_accepted": 0, "angle_from_the_leaving_atom": 83}], "other_changing_bonds": [{"atoms": "O1–H14", "length_ang": 1.034, "bond_order": 0.64}, {"atoms": "O6–H19", "length_ang": 1.033, "bond_order": 0.65}, {"atoms": "N7–H14", "length_ang": 1.606, "bond_order": 0.2}]}, {"point": "intermediate 1", "what": "an adduct", "molecules": "SiCH₆O₃F⁻ + C₂H₉N₂⁺ + 3 H₂O", "free_energy_at_25_C_kJ_per_mol": {"ωB97M-V": 27.4, "PBE0-D3(BJ)": 28.2, "r²SCAN-D4": 22.6, "LC-ωPBE-D3(BJ)": 26.3, "ωB97M-V in C-PCM": 28.1}, "energy_without_thermal_terms_by_ωB97M-V_kJ_per_mol": -44.4, "centre": "Si2", "centre's_charge": 1.8, "centre's_neighbours": [{"atoms": "Si2–C5", "group": "CH₃, which leaves", "length_ang": 1.881, "bond_order": 0.76, "charge": -0.92}, {"atoms": "Si2–O1", "group": "OH", "length_ang": 1.692, "bond_order": 0.67, "charge": -0.87, "hydrogen_bonds_accepted": 2, "angle_from_the_leaving_atom": 119}, {"atoms": "Si2–O3", "group": "OH", "length_ang": 1.708, "bond_order": 0.67, "charge": -0.89, "hydrogen_bonds_accepted": 1, "angle_from_the_leaving_atom": 123}, {"atoms": "Si2–F4", "group": "F", "length_ang": 1.777, "bond_order": 0.44, "charge": -0.68, "hydrogen_bonds_accepted": 0, "angle_from_the_leaving_atom": 90}, {"atoms": "Si2–O6", "group": "OH", "length_ang": 1.793, "bond_order": 0.53, "charge": -0.91, "hydrogen_bonds_accepted": 1, "angle_from_the_leaving_atom": 95}]}, {"point": "saddle 2", "what": "Between the two ends of its descents, Si2–C5 breaks, H22 moves from N7 to C5 and H33 moves from O13 to N10.", "unstable_mode_per_cm": "936i", "that_mode_mostly_changes": ["C5–H22", "N7–H22"], "free_energy_at_25_C_kJ_per_mol": {"ωB97M-V": 132.0, "PBE0-D3(BJ)": 127.8, "r²SCAN-D4": 114.4, "LC-ωPBE-D3(BJ)": 137.7, "ωB97M-V in C-PCM": 130.1}, "energy_without_thermal_terms_by_ωB97M-V_kJ_per_mol": 74.0, "centre": "Si2", "centre's_charge": 1.92, "centre's_neighbours": [{"atoms": "Si2–C5", "group": "CH₃, which leaves", "length_ang": 2.64, "bond_order": 0.2, "charge": -1.0}, {"atoms": "Si2–O1", "group": "OH", "length_ang": 1.662, "bond_order": 0.7, "charge": -0.87, "hydrogen_bonds_accepted": 1, "angle_from_the_leaving_atom": 84}, {"atoms": "Si2–O3", "group": "OH", "length_ang": 1.647, "bond_order": 0.74, "charge": -0.9, "hydrogen_bonds_accepted": 0, "angle_from_the_leaving_atom": 80}, {"atoms": "Si2–F4", "group": "F", "length_ang": 1.65, "bond_order": 0.56, "charge": -0.62, "hydrogen_bonds_accepted": 0, "angle_from_the_leaving_atom": 174}, {"atoms": "Si2–O13", "group": "OH", "length_ang": 1.625, "bond_order": 0.78, "charge": -0.91, "hydrogen_bonds_accepted": 1, "angle_from_the_leaving_atom": 88}], "other_changing_bonds": [{"atoms": "C5–H22", "length_ang": 1.582, "bond_order": 0.31}, {"atoms": "N7–H22", "length_ang": 1.204, "bond_order": 0.54}, {"atoms": "N10–H33", "length_ang": 1.586, "bond_order": 0.21}, {"atoms": "O13–H33", "length_ang": 1.04, "bond_order": 0.63}]}, {"point": "the products' complex", "molecules": "SiH₂O₃F⁻ + C₂H₉N₂⁺ + CH₄ + 3 H₂O", "free_energy_at_25_C_kJ_per_mol": {"ωB97M-V": -89.8, "PBE0-D3(BJ)": -90.7, "r²SCAN-D4": -100.8, "LC-ωPBE-D3(BJ)": -90.5, "ωB97M-V in C-PCM": -87.9}, "energy_without_thermal_terms_by_ωB97M-V_kJ_per_mol": -143.3, "centre": "Si2", "centre's_charge": 1.93, "centre's_neighbours": [{"atoms": "Si2–C5", "group": "CH₄, which leaves", "length_ang": 3.994, "bond_order": 0, "charge": -0.68}, {"atoms": "Si2–O1", "group": "OH", "length_ang": 1.633, "bond_order": 0.77, "charge": -0.97, "hydrogen_bonds_accepted": 0}, {"atoms": "Si2–O3", "group": "OH", "length_ang": 1.649, "bond_order": 0.72, "charge": -0.92, "hydrogen_bonds_accepted": 0}, {"atoms": "Si2–F4", "group": "F", "length_ang": 1.631, "bond_order": 0.58, "charge": -0.61, "hydrogen_bonds_accepted": 0}, {"atoms": "Si2–O13", "group": "O", "length_ang": 1.584, "bond_order": 0.93, "charge": -1.06, "hydrogen_bonds_accepted": 3}], "imaginary_modes_counted_as_real_per_cm": ["52i"]}], "barrier": {"at_25_C_kJ_per_mol": {"ωB97M-V": 132.0, "PBE0-D3(BJ)": 134.3, "r²SCAN-D4": 121.5, "LC-ωPBE-D3(BJ)": 139.6, "ωB97M-V in C-PCM": 130.1}, "range_over_the_methods_kJ_per_mol": 18.1, "that_range_as_percent_of_ωB97M-V's_barrier": 14, "by_ωB97M-V_it_runs": "from the separate reactants to saddle 2", "its_parts_by_ωB97M-V_kJ_per_mol": {"energy_in_a_vacuum": 56.9, "the_continuum": 17.1, "zero_point_energy": 1.7, "thermal_enthalpy": -2.9, "minus_T_times_entropy": 59.2}, "the_same_rise_by_the_structures'_B3LYP-D4_kJ_per_mol": 137.1}, "rates": [{"celsius": 25, "barrier_by_ωB97M-V_kJ_per_mol": 132.0, "log10_of_the_rate_per_second_with_1_mol_per_L_of_etchant": {"ωB97M-V": -10.3, "PBE0-D3(BJ)": -10.7, "r²SCAN-D4": -8.5, "LC-ωPBE-D3(BJ)": -11.7, "ωB97M-V in C-PCM": -10.0}, "log10_of_the_dilute_rate_constant_from_the_separate_reactants_by_ωB97M-V_L_per_mol_s": -10.3}, {"celsius": 80, "barrier_by_ωB97M-V_kJ_per_mol": 143.0, "log10_of_the_rate_per_second_with_1_mol_per_L_of_etchant": {"ωB97M-V": -8.3, "PBE0-D3(BJ)": -7.7, "r²SCAN-D4": -5.7, "LC-ωPBE-D3(BJ)": -9.1, "ωB97M-V in C-PCM": -8.0}}], "net_reaction": {"about": "That bond's reaction with the neutral reagent, between separate molecules in the continuum with no explicit water, each at 1 mol/L but for water, which is pure. Against eight measured equilibria, ωB97M-V's net reactions are 28 kJ/mol (109%) too favourable for the four in which HF replaces a borate's OH, and 6 (47%) off on average for the rest.", "smiles": "C[Si](O)(O)F + O >> C + O[Si](O)(O)F", "free_energy_at_25_C_kJ_per_mol": {"ωB97M-V": -93.9, "PBE0-D3(BJ)": -88.8, "r²SCAN-D4": -99.0, "LC-ωPBE-D3(BJ)": -89.0, "CCSD(T)": -96.0, "ωB97M-V in C-PCM": -102.4}, "energy_without_thermal_terms_by_ωB97M-V_kJ_per_mol": -82.8}, "other_saddles_or_held_points": {"about": "These are the structures' own B3LYP-D4 energies, with no thermal terms, above the reactants' complex. None is on the paths above.", "list": [{"between": ["the reactants' complex", "an adduct"], "is_a_saddle": true, "energy_kJ_per_mol": 124.9, "changing_bonds_ang": ["Si–N 1.94", "O–H 1.20", "N–H 1.32"]}]}, "starts_in_the_search": 8332, "series": ["Si–CH₃, with OH or F on the centre, in which what changes is the number of F groups on the centre", "Si(OH)₂F–CH₃ with each etchant"], "structures_ang": {"the separate cluster": ["C 1.199 0.832 0.061", "Si -0.300 -0.211 0.174", "O -0.021 -1.671 -0.510", "O -1.580 0.573 -0.477", "F -0.668 -0.489 1.735", "H 2.050 0.339 0.557", "H 1.465 1.008 -0.993", "H 1.029 1.806 0.545", "H -0.723 -2.337 -0.564", "H -2.451 0.149 -0.529"], "the reactants' complex": ["O -1.003 0.556 1.019", "Si -2.173 -0.285 0.338", "O -1.761 -0.760 -1.191", "F -3.486 0.691 0.150", "C -2.768 -1.764 1.275", "O 0.306 -2.617 -1.217", "N -0.200 1.005 -2.470", "C 1.232 0.676 -2.535", "C 1.937 0.815 -1.195", "N 1.397 -0.089 -0.147", "O -0.672 3.144 0.489", "O 0.150 0.035 3.314", "O 2.705 -0.252 2.404", "H -0.520 -2.079 -1.231", "H -1.175 -0.083 -1.694", "H -3.138 -1.473 2.271", "H -3.585 -2.276 0.741", "H -1.946 -2.484 1.413", "H 0.142 -3.306 -0.556", "H 1.260 -1.054 -0.503", "H -0.586 1.025 -3.416", "H -0.332 1.948 -2.094", "H 1.773 1.323 -3.247", "H 1.332 -0.359 -2.898", "H 1.862 1.845 -0.814", "H 3.002 0.580 -1.328", "H 2.028 -0.136 0.679", "H 0.461 0.225 0.237", "H -0.802 2.170 0.676", "H 0.107 3.179 -0.084", "H -0.220 -0.790 3.663", "H -0.345 0.206 2.451", "H 1.810 -0.144 2.819", "H 3.209 0.528 2.682"], "saddle 1": ["O 0.377 0.036 -1.381", "Si -1.176 -0.027 -1.887", "O -2.304 0.662 -0.859", "F -1.083 1.273 -2.943", "C -1.720 -1.352 -3.069", "O -1.438 -1.702 -0.345", "N 1.746 -1.360 0.372", "C 1.763 -0.837 1.750", "C 0.603 -1.349 2.594", "N -0.709 -0.925 2.086", "O 1.982 2.184 -1.463", "O 1.200 3.136 0.978", "O -1.335 2.074 1.453", "H 0.803 -0.580 -0.668", "H -2.724 1.452 -1.232", "H -1.616 -1.014 -4.112", "H -1.130 -2.272 -2.942", "H -2.777 -1.608 -2.895", "H -1.128 -1.424 0.601", "H -0.901 -2.476 -0.573", "H 1.604 -2.374 0.383", "H 2.663 -1.214 -0.057", "H 2.697 -1.109 2.272", "H 1.731 0.265 1.701", "H 0.770 -1.007 3.632", "H 0.627 -2.452 2.612", "H -0.449 2.446 1.239", "H -1.443 -1.256 2.716", "H 1.726 2.756 -2.202", "H 1.369 1.402 -1.513", "H 1.503 2.858 0.077", "H 1.169 4.103 0.946", "H -1.616 1.589 0.651", "H -0.782 0.099 2.078"], "intermediate 1": ["O 0.448 0.230 -1.084", "Si -1.179 0.022 -1.500", "O -2.343 0.945 -0.656", "F -0.996 1.412 -2.592", "C -1.603 -1.083 -2.963", "O -1.447 -1.241 -0.256", "N 1.759 -1.198 0.814", "C 1.681 -0.681 2.187", "C 0.408 -1.103 2.899", "N -0.821 -0.536 2.284", "O 2.301 0.409 -3.076", "O 1.209 2.571 0.059", "O -1.114 2.216 1.565", "H 0.827 -0.374 -0.369", "H -2.537 1.765 -1.133", "H -0.977 -0.849 -3.838", "H -1.505 -2.156 -2.738", "H -2.651 -0.905 -3.260", "H -1.012 -0.888 1.296", "H -1.036 -2.085 -0.490", "H 1.656 -2.217 0.814", "H 2.690 -1.013 0.434", "H 2.522 -1.029 2.813", "H 1.740 0.419 2.150", "H 0.446 -0.765 3.943", "H 0.303 -2.198 2.896", "H -0.270 2.463 1.121", "H -1.645 -0.774 2.847", "H 1.605 0.361 -2.374", "H 1.878 0.886 -3.805", "H 1.151 3.299 -0.577", "H 0.952 1.759 -0.450", "H -1.645 1.834 0.831", "H -0.794 0.505 2.211"], "saddle 2": ["O 1.035 2.134 -0.539", "Si -0.462 1.736 -1.144", "O -0.748 2.126 -2.719", "F -1.215 3.049 -0.490", "C 0.860 -0.205 -2.352", "O 0.312 0.416 2.771", "N 1.268 -0.904 0.283", "C 0.927 -2.341 0.372", "C -0.569 -2.575 0.511", "N -1.325 -2.009 -0.617", "O -2.380 0.685 2.067", "O 1.455 2.871 2.073", "O -1.386 0.600 -0.441", "H 1.760 1.595 -0.886", "H -0.399 1.510 -3.379", "H 1.444 -1.147 -2.376", "H -0.042 -0.431 -2.950", "H 1.472 0.517 -2.925", "H -0.653 0.532 2.622", "H 0.862 -0.377 1.078", "H 2.284 -0.784 0.345", "H 0.971 -0.451 -0.793", "H 1.440 -2.789 1.236", "H 1.310 -2.832 -0.537", "H -0.727 -3.662 0.613", "H -0.935 -2.104 1.437", "H -1.002 -2.409 -1.502", "H -2.312 -2.265 -0.533", "H -2.768 1.551 2.259", "H 0.694 1.310 2.619", "H 1.311 2.696 1.114", "H 0.914 3.651 2.271", "H -1.301 -0.424 -0.603", "H -2.095 0.731 1.119"], "the products' complex": ["O 1.875 1.893 -0.053", "Si 0.353 2.373 -0.397", "O 0.296 2.913 -1.954", "F 0.092 3.776 0.394", "C 0.547 -0.431 -3.234", "O -1.555 1.117 2.558", "N 2.006 0.260 2.085", "C 1.951 -1.204 1.955", "C 0.579 -1.715 1.547", "N 0.162 -1.258 0.196", "O -2.780 0.407 -1.367", "O -2.313 -2.225 -0.831", "O -0.735 1.298 0.016", "H 1.936 1.242 0.731", "H 0.405 2.256 -2.658", "H 0.753 -1.400 -3.711", "H -0.420 -0.474 -2.713", "H 0.515 0.355 -4.003", "H -1.263 1.218 1.610", "H 1.306 0.577 2.762", "H 2.912 0.529 2.475", "H 1.343 -0.204 -2.509", "H 2.212 -1.713 2.899", "H 2.697 -1.515 1.204", "H 0.593 -2.813 1.542", "H -0.194 -1.384 2.255", "H 0.899 -1.426 -0.499", "H -0.693 -1.761 -0.129", "H -2.018 0.810 -0.848", "H -2.254 1.776 2.674", "H -2.929 -2.543 -0.153", "H -2.594 -1.292 -1.019", "H -0.101 -0.229 0.161", "H -3.583 0.791 -0.986"]}, "run_times": ["search by a learned potential (OrbMol-v2) plus a model of solvation (34 atoms): 1,202 s on 32 vCPUs (AMD EPYC).", "convergence of saddles, with the descents to their ends, by B3LYP-D4 in C-PCM water, in PySCF, 6 runs (34 atoms): 98 to 1,805 s each on 8 vCPUs (AMD EPYC, Intel Xeon).", "relaxation of the lowest candidates by B3LYP-D4 in C-PCM water, in PySCF, 5 runs (24 to 34 atoms): 65 to 988 s each on 8 vCPUs (AMD EPYC, Intel Xeon).", "vibrations by B3LYP-D4 in C-PCM water, in PySCF, 5 runs (34 atoms): 846 to 1,587 s each on 32 vCPUs (AMD EPYC, Intel Xeon).", "search by a learned potential (OrbMol-v2) plus a model of solvation, 4 runs (3 to 10 atoms): 10 to 195 s each on 4 vCPUs (AMD EPYC).", "relaxation of the lowest candidates by B3LYP-D4 in C-PCM water, in PySCF, 4 runs (3 to 10 atoms): 17 to 61 s each on 4 vCPUs (AMD EPYC).", "vibrations by B3LYP-D4 in C-PCM water, in PySCF, 4 runs (3 to 10 atoms): 7 to 127 s each on 4 vCPUs (AMD EPYC, Intel Xeon).", "search by a learned potential (OrbMol-v2) plus a model of solvation (24 atoms): 1,442 s on 16 vCPUs (AMD EPYC).", "vibrations by B3LYP-D4 in C-PCM water, in PySCF (24 atoms): 399 s on 16 vCPUs (AMD EPYC).", "def2-TZVPD single points in PySCF, in four functionals in SMD water, and in ωB97M-V also in C-PCM and a vacuum, 5 runs (34 atoms): 718 to 1,163 s each on 8 vCPUs (AMD EPYC, Intel Xeon).", "def2-TZVPD single points in PySCF, in four functionals in SMD water, and in ωB97M-V also in C-PCM and a vacuum, 5 runs (3 to 24 atoms): 18 to 461 s each on 4 vCPUs (AMD EPYC)."]}